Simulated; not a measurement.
{"formula": "Ti6Pb2O", "space_group": "P-3m1", "property": "vacancy", "of": {"defect": "Pb vacancy", "charge": 0}, "method": {"name": "r²SCAN supercell, relaxed in a fixed cell", "program": "dft", "known_error": "In 25 pure metals the vacancy's energy was 0.3 eV from the measured one on average and up to 1.1 eV off; no alloy or metallic compound was checked, and of magnetic compounds only two oxides, whose O vacancies were 0.3 and 0.9 eV too high."}, "notes": ["The values leave out spin–orbit coupling."], "caution": "Some of these results are doubtful; see the notes after them.", "values": {"formation_energy_with_its_atom_put_in_its_element_eV": null, "element_as": null, "change_of_net_moment_muB": null}, "structure": {"cell": {"a": 5.992, "c": 4.808}, "sites": [["Ti", "6i", 0.1612, 0.8388, 0.2655], ["Pb", "2d", "1/3", "2/3", 0.7626], ["O", "1a", 0, 0, 0]], "relaxed_in": "r²SCAN", "starting_structure": "a calculated one from the Open Quantum Materials Database"}, "ground_state": {"method": "r²SCAN", "program": "dft", "energy_above_hull_meV_per_atom": 0, "magnetic_order": "antiferromagnetic", "kind_of_order_is_decided_in_this_method": false}, "notes_on_the_results": {"notes": ["Those differ slightly, which adds to the error of any difference between the runs, and can by itself fail a check.", "Its energy isn't settled. It changes the moments of atoms over 5.0 Å away by up to 1.0 μB, so the supercell has left the crystal's magnetic state. In a supercell of 54 atoms that repeats every 9.6 Å, the calculation gave 1.86 eV for the vacancy, against fcc Pb (space group Fm-3m). The vacancy is set against the supercell relaxed without it, which lies 0.06 eV under the undistorted crystal. The cell's net moment changed by 5.93 μB. A lone vacancy's energy in this crystal may be very different, so nothing here counts as a value. A learned potential (PET-OMat) gave DFT its first guess.", "The remaining notes are on the crystal's structure and ground state.", "The magnetic order is undecided, since the lowest states are too close to rank with confidence. DFT often gives a metal weak moments that the real one lacks, so this one's may not be real.", "In its magnetic order, a distortion strains the crystal by up to 0.4% and shifts atoms by up to 0.03 Å, which is averaged out in the structure that is given."]}, "run_times": {"this_property": ["The learned potential PET-OMat, relaxations of a supercell with a vacancy (53 atoms, 1 defect position): 27 s on 16 vCPUs (AMD EPYC).", "r²SCAN relaxation in a fixed cell, with its SCF unconverged, 2 runs (16 k-points, spin-polarised): 17 min (53 atoms) and 23 min (54 atoms) on 16 vCPUs (AMD EPYC).", "r²SCAN relaxation in a fixed cell, 2 runs (16 k-points, spin-polarised): 1.9 h (53 atoms, 5 steps) and 2.5 h (54 atoms, 7 steps) on 32 vCPUs (AMD EPYC).", "r²SCAN single point, 4 runs (spin-polarised): from 69 s (9 atoms, 1,080 k-points) to 14 min (53 atoms, 180 k-points) on 16 vCPUs (AMD EPYC), summing to 31 min.", "r²SCAN single point (9 atoms, 96 k-points, spin-polarised): 28 s on 4 vCPUs (AMD EPYC).", "r²SCAN relaxation in a fixed cell (53 atoms, 16 k-points, spin-polarised, 7 steps): 2.9 min on 16 vCPUs (AMD EPYC).", "Together these used 159 vCPU-hours.", "Its runs, timed or not, include those on the perfect crystal, but not any shared ones behind its element's energy."]}}